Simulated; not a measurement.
{"series": "A molecule parts over two of the surface's atoms (the etchant: HCl; the surface: AlN(10-10), with one NH₂ on each top Al and one H on each top N; the atoms to which its halves are drawn: Al and NH₂)", "what_changes": "the proton's relay", "about": "These values are gathered from the members' own records, and the series may have further members that aren't given here. A pair of members is compared in the methods that have both. The methods disagree on it if two put it in opposite orders, each by more than any stated margin, and it's otherwise too close to tell if one is within that margin. Signs are counted likewise. A percentage is null where the mean size is within the margin. Agreement between methods doesn't show that they're right.", "quantities": [{"quantity": "the reaction energy, in eV", "methods_and_checks": ["Plane-wave PAW DFT on slabs in VASP 6.6.1, with no zero-point terms. A learned potential proposed the structures, r²SCAN+rVV10 converged them, and any other method is a single point on those. This sort of step hasn't been checked against measurements. Where 17 saddles from the same search were set against experiments, mostly for small molecules on silicon and metals, r²SCAN+rVV10's energy from the gas was off by 0.38 eV on average (70% of their mean size), and too low in 16. These checks, and any counts of repeated searches, are from calculations in our DFT code, another code. The quickest 26 of 28 steps that were searched afresh in both codes had the same sort of outcome, though in one a search found only a part of the path. Their r²SCAN+rVV10 barriers and other energies differed by a mean 0.018 eV (under 2%), and by at most 0.05 eV but for two reaction energies (0.13 and 0.28 eV), whose searches probably found different products. The other 2 weren't compared. RPBE has no dispersion term, so can put a state that dispersion binds, as it does a large adsorbed molecule, far too high. The methods' agreement is therefore also counted without it. A relay comes back unchanged, so it can't change this energy. Any differences here only show which forms of the surface and the product each case's search found."], "members": [{"member": "H₂O", "note": "Its own record lists a doubt. It's to the lowest product found. The path's own is -0.92 eV in r²SCAN+rVV10.", "r²SCAN+rVV10": -1.03, "HSE06-D3(BJ)": -1.09, "rev-vdW-DF2": -0.98, "RPBE": -0.97}, {"member": "none", "note": "Its own record lists a doubt. It's to the lowest product found. The path's own is -0.90 eV in r²SCAN+rVV10.", "r²SCAN+rVV10": -1.03, "HSE06-D3(BJ)": -1.09, "rev-vdW-DF2": -0.98, "RPBE": -0.97}], "agreement": {"margin": 0.03, "all methods but RPBE": {"on_each_member's_sign": {"agree": 2, "disagree": 0}, "on_each_pair's_order": {"agree": 0, "disagree": 0, "too_close_to_tell": 1}}, "all methods": {"on_each_member's_sign": {"agree": 2, "disagree": 0}, "on_each_pair's_order": {"agree": 0, "disagree": 0, "too_close_to_tell": 1}}, "HSE06-D3(BJ) against r²SCAN+rVV10": {"on_each_member's_sign": {"agree": 2, "disagree": 0}, "on_each_pair's_order": {"agree": 0, "disagree": 0, "too_close_to_tell": 1}, "mean_difference": -0.06, "mean_absolute_difference_as_percent_of_the_mean_size": 5.8, "mean_absolute_difference_in_changes_between_members_as_percent_of_their_mean_size": null}, "rev-vdW-DF2 against r²SCAN+rVV10": {"on_each_member's_sign": {"agree": 2, "disagree": 0}, "on_each_pair's_order": {"agree": 0, "disagree": 0, "too_close_to_tell": 1}, "mean_difference": 0.05, "mean_absolute_difference_as_percent_of_the_mean_size": 4.9, "mean_absolute_difference_in_changes_between_members_as_percent_of_their_mean_size": null}, "RPBE against r²SCAN+rVV10": {"on_each_member's_sign": {"agree": 2, "disagree": 0}, "on_each_pair's_order": {"agree": 0, "disagree": 0, "too_close_to_tell": 1}, "mean_difference": 0.06, "mean_absolute_difference_as_percent_of_the_mean_size": 5.8, "mean_absolute_difference_in_changes_between_members_as_percent_of_their_mean_size": null}}}]}